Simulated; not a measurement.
{"formula": "Sm2SCl4", "space_group": "C2/c", "property": "orbital make-up of the electronic states", "method": {"name": "r²SCAN, with Löwdin's projections of the states", "program": "our DFT code", "known_error": "In our tests on 61 crystals, our DFT code and VASP agreed within 0.05 eV on a centre and 1 point on a share nine times in ten, but another choice of orbitals often changes a share by 10 to 60% of itself, and typically moves a centre by 0.1 eV, or by 0.3 for an early metal's d and 0.7 for a metal's p."}, "notes": ["Our DFT code projects the states on free atoms' orbitals, made orthogonal by Löwdin's method, and our own script averages over energy, so counts and shares are approximate.", "A shell's centre is the mean energy of the middle 80% of its filled states, over all its element's atoms, and its marks are the means around their 10% and 90% points. Its count includes its share of the bonds, so a formally empty shell has one too.", "Energies are from the valence-band top, and states are counted down to −17 eV. A shell may have gaps between its marks, so its centre is a mean and needn't be a level. Weight in a distant band can pull a mark far out, and the centre too.", "The shares of the highest filled and the lowest empty state are means over any states that are degenerate with them. Those within 0.3 eV can differ, since a flatter band nearby can outweigh that state.", "The rest of the states lies in shells that aren't named, such as most elements' outer s, or in no orbital, as between the atoms. Most metals' empty p shells aren't projected on, so their neighbours' counts and shares take in part of that weight.", "The d shell of Sm is wide enough to take in part of the neighbours' states, so its weight in the filled states can be too high.", "The remaining notes are on the crystal's structure and ground state.", "Sm is calculated as trivalent, with its 4f electrons held in the core, so their moment and levels are left out. Its PAW file is pslibrary's, regenerated with an added f projector that was set by agreement with VASP.", "Sm's empty 4f level may really lie below the conduction band, and narrow the gap.", "The gap in r²SCAN is usually too narrow, unless a real 4f level lies inside it."], "structure": {"cell": {"a": 15.259, "b": 6.429, "c": 7.032, "beta": 98.06}, "sites": [["Sm", "8f", 0.1073, 0.2072, 0.0778], ["S", "4e", 0, 0.9347, 0.25], ["Cl", "8f", 0.0885, 0.3952, 0.4245], ["Cl", "8f", 0.2202, 0.0804, 0.8198]], "relaxed_in": "r²SCAN", "starting_structure": "a measured one from the Crystallography Open Database"}, "values": {"filled_shells": {"Sm 5d": {"electrons_per_atom": 1.6, "centre_eV": null, "lower_mark_eV": null, "upper_mark_eV": -0.6}, "S 3p": {"electrons_per_atom": 4.7, "centre_eV": -0.91, "lower_mark_eV": -2.9, "upper_mark_eV": -0.2}, "Cl 3p": {"electrons_per_atom": 5.4, "centre_eV": -2.35, "lower_mark_eV": -3.6, "upper_mark_eV": -1.0}}, "shares_within_0.3_eV_of_the_valence_band_top_percent": {"S 3p": 64, "Cl 3p": 25, "Sm 5d": 8, "the rest": 3}, "shares_within_0.3_eV_of_the_conduction_band_bottom_percent": {"Sm 5d": 86, "Cl 3p": 5, "S 3p": 1, "the rest": 8}, "shares_of_the_highest_filled_state_percent": {"S 3p": 66, "Cl 3p": 25, "Sm 5d": 7, "the rest": 2}, "shares_of_the_lowest_empty_state_percent": {"Sm 5d": 90, "Cl 3p": 1, "the rest": 8}}, "ground_state": {"method": "r²SCAN", "program": "our DFT code", "energy_above_hull_meV_per_atom": 2, "magnetic_order_without_4f_moments": "none"}, "notes_on_the_results": {"notes": ["Part of Sm 5d lies far down, among the s bands, which pull its lower mark down to −13.0 eV, and can pull its centre too, which comes out at −3.48 eV, so neither is given as a value."]}, "run_times": {"this_property": ["Our DFT code, r²SCAN single point with density of states (14 atoms, 100 k-points, 800-point k-mesh for the density of states): 40 s on 16 vCPUs (AMD EPYC)."]}}